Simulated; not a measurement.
{"formula": "NaCaCeF6", "space_group": "P3", "property": "Bader charges", "method": {"name": "r²SCAN+U (U = 1 eV on Ce), with Bader's analysis of the density", "program": "our DFT code", "known_error": "In our tests on over 100 crystals, our DFT code's and VASP's mean charges of an element differed by 0.01 e in the median, and by about 0.3 e at most, in perchlorates, where our DFT code's match a calculation with all the electrons."}, "notes": ["A Bader charge is not an oxidation state: in a salt it's usually smaller, and in an alloy it also counts how the atoms share the space.", "Our own script averages the atoms' charges, and gives any maximum of the density on a bond between two like atoms of a non-metal or metalloid to those atoms.", "The remaining notes are on the crystal's structure and ground state.", "In our tests on UO₂, CeO₂ and CeF₃, the gap in r²SCAN+U was about 1 to 3 eV too narrow (against the measured gaps in Chen and Kaltsoyannis, J. Phys. Chem. C 126, 11426, 2022; Lukens et al., Chemical Science, 2023; and Itoh et al., Journal of Luminescence, 2009).", "r²SCAN+U can choose the wrong magnetic order, or give one to a crystal that really has none."], "values": {"mean_charges_e": {"Na": 0.91, "Ca": 1.7, "Ce": 2.35, "F": -0.83}, "mean_basin_volumes_Å3": {"Na": 8.5, "Ca": 11.3, "Ce": 16.0, "F": 13.6}}, "structure": {"cell": {"a": 6.048, "c": 3.714}, "sites": [["Na", "1a", 0, 0, 0], ["Ca", "1b", "1/3", "2/3", 0.2361], ["Ce", "1c", "2/3", "1/3", 0.7186], ["F", "3d", 0.0853, 0.7001, 0.7324], ["F", "3d", 0.3895, 0.0816, 0.2225]], "relaxed_in": "r²SCAN+U (U = 1 eV on Ce)", "starting_structure": "a calculated one, made by putting other elements into a structure from the Materials Project or the Crystallography Open Database and relaxing it with the learned potential PET-OMat"}, "ground_state": {"method": "r²SCAN+U", "program": "our DFT code", "energy_above_hull_meV_per_atom": 0, "magnetic_order": "antiferromagnetic"}, "run_times": {"this_property": ["Our DFT code, r²SCAN+U single point with Bader charges (18 atoms, 144 k-points, spin-polarised): 1.7 min on 16 vCPUs (Intel Xeon)."]}}